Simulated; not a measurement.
{"series": "Core levels after adsorption of Hf(NMe2)4 on hydroxylated amorphous oxides", "what_changes": "the oxide", "about": "These values are gathered from the members' own records, and the series may have further members that aren't given here. A pair of members is compared in the methods that have both. The methods disagree on it if two put it in opposite orders, each by more than any stated margin, and it's otherwise too close to tell if one is within that margin. Signs are counted likewise. A percentage is null where the mean size is within the margin. Agreement between methods doesn't show that they're right.", "quantities": [{"quantity": "Hf 4f7/2 binding energy from the clean face's vacuum level, in eV", "methods_and_checks": ["Plane-wave PAW DFT in VASP 6.6.1, as the difference of total energies with and without a core hole, corrected on a surface for the hole's periodic images. Each functional takes the same structure, which r²SCAN+rVV10 in our DFT code relaxed, mostly from a learned potential's proposal. Each element's binding energies are tied to one measured line, so the functionals' agreement on their size shows little, and it's their changes between members that test them. The runs have a frozen core, and on our test molecules r²SCAN's 2p shifts of Al, Si, P and S were on average 6 to 7% larger than all-electron PySCF's, by up to 0.6 eV, and some metals' were off by as large a share or more. A small shift whose initial- and final-state parts nearly cancel can be off by a larger one. A member with unlike atoms of an element gives the sort that its note names. Unless the quantity names an element, that atom can be of another element from one member to the next, as the one that binds comes first. Outside metals each face has its own zero, its vacuum level, so a change of binding energy between faces includes that of their potentials, and spectra wouldn't show it as it stands. Members can differ in their site and coverage, and their own records have the known errors."], "members": [{"member": "amorphous InGaZnO₄ with 6.9 OH per nm²", "note": "4f7/2 of Hf in Hf(NMe2)4, bonded to 4 N, and to O of the surface; its sort is unchecked against measurements", "r²SCAN": 20.23, "HSE06": 20.26, "PBEsol": 19.87}, {"member": "amorphous HfO₂ with 6.7 OH per nm²", "note": "4f7/2 of Hf in Hf(NMe2)4, bonded to 4 N, and to O of the surface; its sort is unchecked against measurements", "r²SCAN": 20.08, "HSE06": 20.11, "PBEsol": 19.75}], "agreement": {"margin": 0.1, "all methods": {"on_each_member's_sign": {"agree": 2, "disagree": 0}, "on_each_pair's_order": {"agree": 1, "disagree": 0}}, "HSE06 against r²SCAN": {"on_each_member's_sign": {"agree": 2, "disagree": 0}, "on_each_pair's_order": {"agree": 1, "disagree": 0}, "mean_difference": 0.03, "mean_absolute_difference_as_percent_of_the_mean_size": 0.1, "mean_absolute_difference_in_changes_between_members_as_percent_of_their_mean_size": 0.0}, "PBEsol against r²SCAN": {"on_each_member's_sign": {"agree": 2, "disagree": 0}, "on_each_pair's_order": {"agree": 1, "disagree": 0}, "mean_difference": -0.345, "mean_absolute_difference_as_percent_of_the_mean_size": 1.7, "mean_absolute_difference_in_changes_between_members_as_percent_of_their_mean_size": 20.0}}}, {"quantity": "shift from free Hf(NMe2)4's Hf bonded to 4 N, in eV", "methods_and_checks": ["Plane-wave PAW DFT in VASP 6.6.1, as the difference of total energies with and without a core hole, corrected on a surface for the hole's periodic images. Each functional takes the same structure, which r²SCAN+rVV10 in our DFT code relaxed, mostly from a learned potential's proposal. Each element's binding energies are tied to one measured line, so the functionals' agreement on their size shows little, and it's their changes between members that test them. The runs have a frozen core, and on our test molecules r²SCAN's 2p shifts of Al, Si, P and S were on average 6 to 7% larger than all-electron PySCF's, by up to 0.6 eV, and some metals' were off by as large a share or more. A small shift whose initial- and final-state parts nearly cancel can be off by a larger one. A member with unlike atoms of an element gives the sort that its note names. Unless the quantity names an element, that atom can be of another element from one member to the next, as the one that binds comes first. Outside metals each face has its own zero, its vacuum level, so a change of binding energy between faces includes that of their potentials, and spectra wouldn't show it as it stands. Members can differ in their site and coverage, and their own records have the known errors."], "members": [{"member": "amorphous InGaZnO₄ with 6.9 OH per nm²", "note": "4f7/2 of Hf in Hf(NMe2)4, bonded to 4 N, and to O of the surface; counted from free Hf(NMe2)4's Hf bonded to 4 N; its sort is unchecked against measurements", "r²SCAN": 0.04, "HSE06": 0.07, "PBEsol": -0.05}, {"member": "amorphous HfO₂ with 6.7 OH per nm²", "note": "4f7/2 of Hf in Hf(NMe2)4, bonded to 4 N, and to O of the surface; counted from free Hf(NMe2)4's Hf bonded to 4 N; its sort is unchecked against measurements", "r²SCAN": -0.11, "HSE06": -0.07, "PBEsol": -0.17}], "agreement": {"margin": 0.1, "all methods": {"on_each_member's_sign": {"agree": 0, "disagree": 0, "too_close_to_tell": 2}, "on_each_pair's_order": {"agree": 1, "disagree": 0}}, "HSE06 against r²SCAN": {"on_each_member's_sign": {"agree": 0, "disagree": 0, "too_close_to_tell": 2}, "on_each_pair's_order": {"agree": 1, "disagree": 0}, "mean_difference": 0.035, "mean_absolute_difference_as_percent_of_the_mean_size": null, "mean_absolute_difference_in_changes_between_members_as_percent_of_their_mean_size": 6.7}, "PBEsol against r²SCAN": {"on_each_member's_sign": {"agree": 1, "disagree": 0, "too_close_to_tell": 1}, "on_each_pair's_order": {"agree": 1, "disagree": 0}, "mean_difference": -0.075, "mean_absolute_difference_as_percent_of_the_mean_size": null, "mean_absolute_difference_in_changes_between_members_as_percent_of_their_mean_size": 20.0}}}, {"quantity": "N 1s binding energy from the clean face's vacuum level, in eV", "methods_and_checks": ["Plane-wave PAW DFT in VASP 6.6.1, as the difference of total energies with and without a core hole, corrected on a surface for the hole's periodic images. Each functional takes the same structure, which r²SCAN+rVV10 in our DFT code relaxed, mostly from a learned potential's proposal. Each element's binding energies are tied to one measured line, so the functionals' agreement on their size shows little, and it's their changes between members that test them. The runs have a frozen core, and on our test molecules r²SCAN's 2p shifts of Al, Si, P and S were on average 6 to 7% larger than all-electron PySCF's, by up to 0.6 eV, and some metals' were off by as large a share or more. A small shift whose initial- and final-state parts nearly cancel can be off by a larger one. A member with unlike atoms of an element gives the sort that its note names. Unless the quantity names an element, that atom can be of another element from one member to the next, as the one that binds comes first. Outside metals each face has its own zero, its vacuum level, so a change of binding energy between faces includes that of their potentials, and spectra wouldn't show it as it stands. Members can differ in their site and coverage, and their own records have the known errors."], "members": [{"member": "amorphous InGaZnO₄ with 6.9 OH per nm²", "note": "1s of N in Hf(NMe2)4, bonded to 2 C and Hf, and to Ga of the surface; its sort is unchecked against measurements", "r²SCAN": 403.41, "HSE06": 403.52, "PBEsol": 403.52}, {"member": "amorphous HfO₂ with 6.7 OH per nm²", "note": "1s of N in Hf(NMe2)4, bonded to 2 C and Hf, and to Hf of the surface; its sort is unchecked against measurements", "r²SCAN": 402.87, "HSE06": 403.01, "PBEsol": 402.98}], "agreement": {"margin": 0.1, "all methods": {"on_each_member's_sign": {"agree": 2, "disagree": 0}, "on_each_pair's_order": {"agree": 1, "disagree": 0}}, "HSE06 against r²SCAN": {"on_each_member's_sign": {"agree": 2, "disagree": 0}, "on_each_pair's_order": {"agree": 1, "disagree": 0}, "mean_difference": 0.125, "mean_absolute_difference_as_percent_of_the_mean_size": 0.0, "mean_absolute_difference_in_changes_between_members_as_percent_of_their_mean_size": 5.6}, "PBEsol against r²SCAN": {"on_each_member's_sign": {"agree": 2, "disagree": 0}, "on_each_pair's_order": {"agree": 1, "disagree": 0}, "mean_difference": 0.11, "mean_absolute_difference_as_percent_of_the_mean_size": 0.0, "mean_absolute_difference_in_changes_between_members_as_percent_of_their_mean_size": 0.0}}}, {"quantity": "shift from free Hf(NMe2)4's N bonded to 2 C and Hf, in eV", "methods_and_checks": ["Plane-wave PAW DFT in VASP 6.6.1, as the difference of total energies with and without a core hole, corrected on a surface for the hole's periodic images. Each functional takes the same structure, which r²SCAN+rVV10 in our DFT code relaxed, mostly from a learned potential's proposal. Each element's binding energies are tied to one measured line, so the functionals' agreement on their size shows little, and it's their changes between members that test them. The runs have a frozen core, and on our test molecules r²SCAN's 2p shifts of Al, Si, P and S were on average 6 to 7% larger than all-electron PySCF's, by up to 0.6 eV, and some metals' were off by as large a share or more. A small shift whose initial- and final-state parts nearly cancel can be off by a larger one. A member with unlike atoms of an element gives the sort that its note names. Unless the quantity names an element, that atom can be of another element from one member to the next, as the one that binds comes first. Outside metals each face has its own zero, its vacuum level, so a change of binding energy between faces includes that of their potentials, and spectra wouldn't show it as it stands. Members can differ in their site and coverage, and their own records have the known errors."], "members": [{"member": "amorphous InGaZnO₄ with 6.9 OH per nm²", "note": "1s of N in Hf(NMe2)4, bonded to 2 C and Hf, and to Ga of the surface; counted from free Hf(NMe2)4's N bonded to 2 C and Hf; its sort is unchecked against measurements", "r²SCAN": 0.44, "HSE06": 0.52, "PBEsol": 0.39}, {"member": "amorphous HfO₂ with 6.7 OH per nm²", "note": "1s of N in Hf(NMe2)4, bonded to 2 C and Hf, and to Hf of the surface; counted from free Hf(NMe2)4's N bonded to 2 C and Hf; its sort is unchecked against measurements", "r²SCAN": -0.09, "HSE06": 0.01, "PBEsol": -0.15}], "agreement": {"margin": 0.1, "all methods": {"on_each_member's_sign": {"agree": 1, "disagree": 0, "too_close_to_tell": 1}, "on_each_pair's_order": {"agree": 1, "disagree": 0}}, "HSE06 against r²SCAN": {"on_each_member's_sign": {"agree": 1, "disagree": 0, "too_close_to_tell": 1}, "on_each_pair's_order": {"agree": 1, "disagree": 0}, "mean_difference": 0.09, "mean_absolute_difference_as_percent_of_the_mean_size": 34.0, "mean_absolute_difference_in_changes_between_members_as_percent_of_their_mean_size": 3.8}, "PBEsol against r²SCAN": {"on_each_member's_sign": {"agree": 1, "disagree": 0, "too_close_to_tell": 1}, "on_each_pair's_order": {"agree": 1, "disagree": 0}, "mean_difference": -0.055, "mean_absolute_difference_as_percent_of_the_mean_size": 20.8, "mean_absolute_difference_in_changes_between_members_as_percent_of_their_mean_size": 1.9}}}, {"quantity": "C 1s binding energy from the clean face's vacuum level, in eV", "methods_and_checks": ["Plane-wave PAW DFT in VASP 6.6.1, as the difference of total energies with and without a core hole, corrected on a surface for the hole's periodic images. Each functional takes the same structure, which r²SCAN+rVV10 in our DFT code relaxed, mostly from a learned potential's proposal. Each element's binding energies are tied to one measured line, so the functionals' agreement on their size shows little, and it's their changes between members that test them. The runs have a frozen core, and on our test molecules r²SCAN's 2p shifts of Al, Si, P and S were on average 6 to 7% larger than all-electron PySCF's, by up to 0.6 eV, and some metals' were off by as large a share or more. A small shift whose initial- and final-state parts nearly cancel can be off by a larger one. A member with unlike atoms of an element gives the sort that its note names. Unless the quantity names an element, that atom can be of another element from one member to the next, as the one that binds comes first. Outside metals each face has its own zero, its vacuum level, so a change of binding energy between faces includes that of their potentials, and spectra wouldn't show it as it stands. Members can differ in their site and coverage, and their own records have the known errors."], "members": [{"member": "amorphous InGaZnO₄ with 6.9 OH per nm²", "note": "1s of C in Hf(NMe2)4, bonded to 3 H and N; its sort is unchecked against measurements", "r²SCAN": 290.42, "HSE06": 290.47, "PBEsol": 290.37}, {"member": "amorphous HfO₂ with 6.7 OH per nm²", "note": "1s of C in Hf(NMe2)4, bonded to 3 H and N; its sort is unchecked against measurements", "r²SCAN": 290.29, "HSE06": 290.36, "PBEsol": 290.25}], "agreement": {"margin": 0.1, "all methods": {"on_each_member's_sign": {"agree": 2, "disagree": 0}, "on_each_pair's_order": {"agree": 1, "disagree": 0}}, "HSE06 against r²SCAN": {"on_each_member's_sign": {"agree": 2, "disagree": 0}, "on_each_pair's_order": {"agree": 1, "disagree": 0}, "mean_difference": 0.06, "mean_absolute_difference_as_percent_of_the_mean_size": 0.0, "mean_absolute_difference_in_changes_between_members_as_percent_of_their_mean_size": 15.4}, "PBEsol against r²SCAN": {"on_each_member's_sign": {"agree": 2, "disagree": 0}, "on_each_pair's_order": {"agree": 1, "disagree": 0}, "mean_difference": -0.045, "mean_absolute_difference_as_percent_of_the_mean_size": 0.0, "mean_absolute_difference_in_changes_between_members_as_percent_of_their_mean_size": 7.7}}}, {"quantity": "shift from free Hf(NMe2)4's C bonded to 3 H and N, in eV", "methods_and_checks": ["Plane-wave PAW DFT in VASP 6.6.1, as the difference of total energies with and without a core hole, corrected on a surface for the hole's periodic images. Each functional takes the same structure, which r²SCAN+rVV10 in our DFT code relaxed, mostly from a learned potential's proposal. Each element's binding energies are tied to one measured line, so the functionals' agreement on their size shows little, and it's their changes between members that test them. The runs have a frozen core, and on our test molecules r²SCAN's 2p shifts of Al, Si, P and S were on average 6 to 7% larger than all-electron PySCF's, by up to 0.6 eV, and some metals' were off by as large a share or more. A small shift whose initial- and final-state parts nearly cancel can be off by a larger one. A member with unlike atoms of an element gives the sort that its note names. Unless the quantity names an element, that atom can be of another element from one member to the next, as the one that binds comes first. Outside metals each face has its own zero, its vacuum level, so a change of binding energy between faces includes that of their potentials, and spectra wouldn't show it as it stands. Members can differ in their site and coverage, and their own records have the known errors."], "members": [{"member": "amorphous InGaZnO₄ with 6.9 OH per nm²", "note": "1s of C in Hf(NMe2)4, bonded to 3 H and N; counted from free Hf(NMe2)4's C bonded to 3 H and N (the mean of 8 such atoms, at 290.92 eV in r²SCAN, which lie from 290.85 to 290.98); its sort is unchecked against measurements", "r²SCAN": -0.49, "HSE06": -0.47, "PBEsol": -0.52}, {"member": "amorphous HfO₂ with 6.7 OH per nm²", "note": "1s of C in Hf(NMe2)4, bonded to 3 H and N; counted from free Hf(NMe2)4's C bonded to 3 H and N (the mean of 8 such atoms, at 290.92 eV in r²SCAN, which lie from 290.85 to 290.98); its sort is unchecked against measurements", "r²SCAN": -0.62, "HSE06": -0.58, "PBEsol": -0.64}], "agreement": {"margin": 0.1, "all methods": {"on_each_member's_sign": {"agree": 2, "disagree": 0}, "on_each_pair's_order": {"agree": 1, "disagree": 0}}, "HSE06 against r²SCAN": {"on_each_member's_sign": {"agree": 2, "disagree": 0}, "on_each_pair's_order": {"agree": 1, "disagree": 0}, "mean_difference": 0.03, "mean_absolute_difference_as_percent_of_the_mean_size": 5.4, "mean_absolute_difference_in_changes_between_members_as_percent_of_their_mean_size": 15.4}, "PBEsol against r²SCAN": {"on_each_member's_sign": {"agree": 2, "disagree": 0}, "on_each_pair's_order": {"agree": 1, "disagree": 0}, "mean_difference": -0.025, "mean_absolute_difference_as_percent_of_the_mean_size": 4.5, "mean_absolute_difference_in_changes_between_members_as_percent_of_their_mean_size": 7.7}}}, {"quantity": "shift from the substrate's own line, of a surface atom that the species has changed, in eV", "methods_and_checks": ["Plane-wave PAW DFT in VASP 6.6.1, as the difference of total energies with and without a core hole, corrected on a surface for the hole's periodic images. Each functional takes the same structure, which r²SCAN+rVV10 in our DFT code relaxed, mostly from a learned potential's proposal. Each element's binding energies are tied to one measured line, so the functionals' agreement on their size shows little, and it's their changes between members that test them. The runs have a frozen core, and on our test molecules r²SCAN's 2p shifts of Al, Si, P and S were on average 6 to 7% larger than all-electron PySCF's, by up to 0.6 eV, and some metals' were off by as large a share or more. A small shift whose initial- and final-state parts nearly cancel can be off by a larger one. A member with unlike atoms of an element gives the sort that its note names. Unless the quantity names an element, that atom can be of another element from one member to the next, as the one that binds comes first. Outside metals each face has its own zero, its vacuum level, so a change of binding energy between faces includes that of their potentials, and spectra wouldn't show it as it stands. Members can differ in their site and coverage, and their own records have the known errors."], "members": [{"member": "amorphous InGaZnO₄ with 6.9 OH per nm²", "note": "1s of surface O bonded to H and Ga, and to Hf of the species; its sort is unchecked against measurements", "r²SCAN": 1.78, "HSE06": 1.8, "PBEsol": 1.59}, {"member": "amorphous HfO₂ with 6.7 OH per nm²", "note": "4f7/2 of surface Hf bonded to 6 O, and to N of the species; its sort is unchecked against measurements", "r²SCAN": 0.56, "HSE06": 0.64, "PBEsol": 0.48}], "agreement": {"margin": 0.1, "all methods": {"on_each_member's_sign": {"agree": 2, "disagree": 0}, "on_each_pair's_order": {"agree": 1, "disagree": 0}}, "HSE06 against r²SCAN": {"on_each_member's_sign": {"agree": 2, "disagree": 0}, "on_each_pair's_order": {"agree": 1, "disagree": 0}, "mean_difference": 0.05, "mean_absolute_difference_as_percent_of_the_mean_size": 4.3, "mean_absolute_difference_in_changes_between_members_as_percent_of_their_mean_size": 4.9}, "PBEsol against r²SCAN": {"on_each_member's_sign": {"agree": 2, "disagree": 0}, "on_each_pair's_order": {"agree": 1, "disagree": 0}, "mean_difference": -0.135, "mean_absolute_difference_as_percent_of_the_mean_size": 11.5, "mean_absolute_difference_in_changes_between_members_as_percent_of_their_mean_size": 9.0}}}]}